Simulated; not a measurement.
{"fragment": "Mo(NH3)(PF3)6", "formula": "MoP6H3NF18", "face": "β-Mo₂N(001)", "about": "Part of a network of reactions for the thermal atomic layer deposition of Mo2N on itself. The slab was cut from the crystal at rev-vdW-DF2's lattice (a = 4.244, c = 7.987 Å), and is 10.3 Å thick, with its lowest 67% of atoms held and Mo and N outermost. In rev-vdW-DF2 it had the lowest surface energy of 12 endings with the film's own formula, of 8 low-index faces that aren't polar, each in its smallest cell. In rev-vdW-DF2's tests of this slab with Cl, CO and an adatom, a finer k-mesh than the energies' moved an energy of adsorption by up to 0.03 eV (1.3%), a wider cell (where the site was the same) by 0.01 eV (0.4%), and more held layers by 0.01 eV (0.6%), where the percentages are of those energies' mean size. In rev-vdW-DF2 3.5% of the bulk crystal's phonon modes are imaginary, down to 125i cm⁻¹, so it may distort, though this slab didn't. By that functional's static energies this ending would take up more N wherever the film is stable, so a lone fragment here binds to a face that would probably be partly covered. Vibrations are taken on a rigid slab, so by the reduced mass the stretch of a bond to one of its N, other than H's, can be a quarter or more too low. The film is taken to be this form of the crystal, though it may grow in another, or be amorphous.", "method": "Plane-wave PAW DFT. rev-vdW-DF2 made the structures and vibrations, from starts that learned potentials proposed, and r²SCAN+rVV10, optB88-vdW and RPBE are single points on those structures. optB88-vdW is close kin to rev-vdW-DF2, so their agreement shows little, and RPBE has no dispersion, so it binds large fragments too weakly. A star marks what is adsorbed. Each fragment is alone in its cell on a clean face, where a film that grows is crowded and rough. Energies are electronic, with no zero-point energy unless they say so. The slab is Mo108N54, with its lowest 108 atoms held, in a cell of 1.62 nm² by 30 Å, with a dipole correction. Its k-mesh is 2×2 shifted for structures and 2×2 shifted for energies, which are extrapolated from a Gaussian smearing of 0.2 eV. Each energy had a search for lower electronic states. rev-vdW-DF2's also tested for a magnet, and the other methods have spin only where it found one. Free molecules and solids were relaxed in rev-vdW-DF2 too, in cells and meshes of their own, and each method has one cutoff for them and the slab. Atoms count as bonded within 1.22 times the sum of their covalent radii plus 0.1 Å, and hollows of different stacking aren't told apart. Wavenumbers are with the slab held still, so by the reduced mass the stretch of a bond to one of its atoms is too low, by up to about half where that atom is much the lighter.", "search": "The learned potential PET-MAD relaxed 112 starts, which were made by docking it at random sites. Another learned potential relaxed 144 more starts. DFT relaxed 2 of the proposed structures.", "known_errors": ["Against 9 binding energies of H, O and small molecules on Ru, Rh and Ir, derived from measurements, the mean absolute error was 0.33 eV (29% of the mean size) in rev-vdW-DF2, 0.49 (43%) in r²SCAN+rVV10, 0.33 (29%) in optB88-vdW and 0.29 (25%) in RPBE. In rev-vdW-DF2, all of them were too strong. RPBE's error is mostly that of NH₃ and two alkanes, which it binds too weakly or not at all. In rev-vdW-DF2, 7 differences between them of over 0.2 eV (0.61 on average) were 25% off, and 100% had the right sign. So rev-vdW-DF2 missed our pass mark (0.2 eV and 25%, with differences under 50% off and 85% right in sign). Trends between faces are barely tested. No measured case had a halogen, a precursor or a large ligand, or was on Mo or a compound.", "In all 26 whole reactions that were checked against tabulated enthalpies (of metal halides, carbonyls and RuO₄), all four methods put the way from the gaseous precursor to the film too far uphill, by a mean 1.6 to 1.9 eV a molecule (47% to 57% of the mean size). Their spread doesn't show this error, and how it's shared among the steps is unknown.", "A random 75 early fragments were searched again, about three times as hard and from another seed. In rev-vdW-DF2 that found a state over 0.1 eV lower (3% of a mean formation energy) in 6 of them, by at most 0.8 eV. The larger ones among them had had about 50 to 65 starts on PET-MAD, where later ones have 112."], "first_starts_that_became_something_else_on_PET-MAD": {"Mo(PF3)6* + NH3*": 15, "Mo(NH3)(PF3)5* + PF3*": 8, "Mo(PF2)2(PF3)4* + NH3* + 2 F*": 7, "Mo(NH3)(PF2)2(PF3)3* + PF2* + 3 F*": 4, "others": 77}, "outcome": "No minimum was found in which it stays whole. In rev-vdW-DF2 the lowest of its starts relaxed to Mo(NH3)P(PF3)4* + 6 F* + P*.", "run_times": ["a search for a fragment's poses with the learned potential PET-MAD (191 atoms): 2,016 s on 16 vCPUs (AMD EPYC).", "relaxations with a learned potential, and not DFT (191 atoms): 50 s on one shared H100.", "rev-vdW-DF2 relaxation of a slab, 4 runs (162 to 191 atoms): 137 to 10,502 s each on 16 vCPUs (AMD EPYC, Intel Xeon).", "rev-vdW-DF2 single point on a slab, with a search for lower electronic states, 2 runs (162 atoms): 199 to 755 s each on 16 vCPUs (AMD EPYC, Intel Xeon).", "r²SCAN+rVV10 single point on a slab, with a search for lower electronic states (162 atoms): 519 s on 16 vCPUs (Intel Xeon).", "optB88-vdW single point on a slab, with a search for lower electronic states (162 atoms): 121 s on 16 vCPUs (AMD EPYC).", "RPBE single point on a slab, with a search for lower electronic states (162 atoms): 101 s on 16 vCPUs (Intel Xeon)."]}